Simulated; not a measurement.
{"formula": "Li2ZnGeSe4", "space_group": "Pc", "property": "relaxed structure and formation energy", "method": {"name": "r²SCAN", "program": "dft", "known_error": "On compounds other than oxides and halides in our tests, it missed measured formation enthalpies by 0.06 eV per atom and volumes by 1.6% on average. Its competing phases and elements may have used any of our builds. Put on one zero, their energies agreed within 0.13 meV per atom in nine of ten, but about one magnetic run in fifty ended in another state."}, "notes": ["The hull is built from a list of measured and predicted phases of these elements, in the same method. Most of those were relaxed by a learned potential and then loosely by DFT, which in a few left the potential's cell as it was.", "A label such as Li1 counts that element's sites, in the structure's order.", "The formation energy is relative to bcc Li, hcp Zn, diamond Ge and trigonal Se.", "Our list of phases has no other structure of this formula, so none was compared.", "The gap in r²SCAN is typically 20 to 30% too narrow, by our tests."], "values": {"formation_energy_eV_per_atom": -0.911, "energy_above_hull_meV_per_atom": 0, "cohesive_energy_eV_per_atom": 3.24, "band_gap_eV": 2.3, "gap_is_direct": false, "least_direct_gap_eV": 2.41, "density_g_per_cm3": 4.14, "volume_Å3_per_atom": 23.45, "magnetic_order": "none", "dimensions_of_bonding": 3, "is_polar": true, "nearest_neighbours_Å": {"Ge–Se": 2.36, "Zn–Se": 2.44, "Li–Se": 2.51}, "neighbours": {"Li1": "4 Se at 2.54 to 2.62 Å [LiSe₄ tetrahedron, angles 107 to 114°]", "Li2": "4 Se at 2.51 to 2.55 Å [LiSe₄ tetrahedron, angles 105 to 113°]", "Zn": "4 Se at 2.44 to 2.47 Å [ZnSe₄ tetrahedron, angles 105 to 113°]", "Ge": "4 Se (1 at 2.36 and 3 at 2.37 Å) [GeSe₄ tetrahedron]", "Se1, Se2, Se3 and Se4": "1 Ge at 2.36 to 2.37 Å, 1 Zn at 2.44 to 2.47 Å and 2 Li at 2.51 to 2.62 Å"}, "shortest_distances_of_other_pairs_Å": {"Li–Zn": 3.87, "Li–Li": 3.95, "Li–Ge": 3.96, "Zn–Ge": 3.98}, "lowest_mixture_of_other_formulas": [{"formula": "Li4GeSe4", "space_group": "P4_2/nmc", "share_of_atoms": 0.562, "formation_energy_eV_per_atom": -1.101, "structure_is_by_analogy": true}, {"formula": "ZnSe", "space_group": "F-43m", "share_of_atoms": 0.25, "formation_energy_eV_per_atom": -0.851, "structure_is_from": "the Materials Project"}, {"formula": "GeSe2", "space_group": "P2_1/c", "share_of_atoms": 0.188, "formation_energy_eV_per_atom": -0.317, "structure_is_from": "the Materials Project"}], "energy_above_that_mixture_meV_per_atom": -19}, "measured": ["Measured at an unlisted temperature: a = 6.551 Å, b = 6.859 Å, c = 10.524 Å and β = 128.44° (Zhang et al., Dalton Transactions, 2015; COD 7035177). The relaxed volume is 1.3% larger. In the measured cell, the relaxed fractional coordinates put every atom within 0.21 Å of its measured place.", "Measured: band gap 1.86 eV (monoclinic).", "Measured: band gap 2.5 eV (monoclinic, approximate value).", "Measured: band gap 2.5 eV (powder, diffuse reflectance).", "Measured: density 4.193 g/cm³ (monoclinic, calculated from X-ray cell).", "Measured: volume 23.15 Å³/atom (296 K, diffraction)."], "structure": {"cell": {"a": 6.59, "b": 6.882, "c": 10.556, "beta": 128.42}, "sites": [["Li", "2a", 0, 0.1552, 0], ["Li", "2a", 0.2513, 0.3288, 0.7573], ["Zn", "2a", 0.7421, 0.3197, 0.2492], ["Ge", "2a", 0.4957, 0.1771, 0.5021], ["Se", "2a", 0.1334, 0.19, 0.4993], ["Se", "2a", 0.3834, 0.3235, 0.264], ["Se", "2a", 0.6177, 0.1479, 0.0073], ["Se", "2a", 0.8458, 0.3392, 0.7369]], "relaxed_in": "r²SCAN", "before_relaxation": {"source": "a measured one from the Crystallography Open Database", "space_group": "Pc", "cell": {"a": 6.551, "b": 6.859, "c": 10.524, "beta": 128.44}, "sites": [["Li", "2a", 0, 0.16, 0], ["Li", "2a", 0.266, 0.311, 0.776], ["Zn", "2a", 0.7228, 0.3202, 0.2475], ["Ge", "2a", 0.4756, 0.1773, 0.5006], ["Se", "2a", 0.1092, 0.1867, 0.4943], ["Se", "2a", 0.362, 0.3198, 0.2607], ["Se", "2a", 0.6029, 0.1478, 0.0073], ["Se", "2a", 0.8274, 0.3415, 0.7369]]}}, "notes_on_the_results": {"notes": ["DFT reaches this structure both by itself and after a learned potential has taken the relaxation's first steps. No distortion of lower symmetry was looked for, except any that an order of spins or orbitals brings, so the crystal may be unstable against one.", "Through its 4 Se, each Li shares corners with 4 Li (Li–Se–Li 102 to 108°), 4 Zn and 4 Ge. Through its 4 Se, Zn shares corners with 8 Li and 4 Ge. Through its 4 Se, Ge shares corners with 8 Li and 4 Zn.", "The relaxed crystal is itself among the listed phases, and the Materials Project or the COD lists a sample in its space group.", "No moments survive from a start with parallel spins.", "The band gap is indirect, from Γ to a point near k = (0.4, 0, −0.4). The least direct gap lies at Γ. Here k is in the reciprocal axes of the conventional cell."]}, "run_times": {"relaxation_and_ground_state": ["r²SCAN single point, 2 runs (16 atoms, 36 k-points, spin-polarised): 40 to 41 s each on 4 vCPUs (AMD EPYC).", "r²SCAN single point (16 atoms, 96 k-points): 15 s on 16 vCPUs (AMD EPYC).", "r²SCAN relaxation, 2 runs (16 atoms): 11 s (3×3×3 k-mesh, 5 steps) and 13 s (36 k-points, 4 steps) on 16 vCPUs.", "r²SCAN single point with band energies (16 atoms, 36 k-points, bands at 84 k-points): 24 s on 16 vCPUs (AMD EPYC).", "r²SCAN single point with band energies (16 atoms, 36 k-points, bands at 16 k-points): 23 s on 4 vCPUs (AMD EPYC).", "Together these used 24 vCPU-minutes."]}}